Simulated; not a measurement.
{"formula": "Pa2GeSbH2", "space_group": "P-3m1", "property": "electric field gradients and quadrupole couplings", "method": {"name": "r²SCAN", "program": "dft", "known_error": "In our tests on 74 crystals, none a known magnet or with a U, 83 quadrupole couplings lay typically 10% from the measured ones, but small ones can be far off, and in four salts with nearly degenerate d orbitals Fe's Mössbauer splittings were mostly 1.6 to 3 times too large."}, "notes": ["The gradients are for atoms at rest. Vzz is the tensor's principal value of largest size. A coupling is the size of eQVzz/h, for the isotope's tabulated quadrupole moment Q (Stone, IAEA, INDC(NDS)-0833, 2021).", "Spin–orbit coupling is left out, which can move the gradients at and beside Pa and Sb. In our tests it moved some heavy elements' by next to nothing, and Bi's in Bi₂Se₃ by over half.", "The gradients are those of the magnetic state, whose order, uneven filling of the orbitals or slight distortion can give a site a gradient or an asymmetry that the structure's symmetry forbids. Where it makes a site's atoms differ, the largest is given. An NQR line leaves out the hyperfine field of that order, which would split it.", "Our tests had no ²H.", "The remaining notes are on the crystal's structure and ground state.", "Few compounds of Pa have been made, so a missing competing phase is likelier than usual.", "A partly filled 5f shell has several states in r²SCAN, and a calculation can end in one that is up to 0.1 eV per atom above the lowest, with another gap and another ranking of the magnetic orders. In our tests, r²SCAN's volumes for metals with moments on uranium, plutonium or americium ran from 6% too small to 15% too large.", "The ground state's moments on protactinium are the spins alone, without the orbital moments that spin–orbit coupling brings. The real moments on protactinium, and their order, may be quite different, and in many such metals they vanish.", "r²SCAN puts the filled 5f levels of protactinium too high and the empty ones too low, so the real gap may be much wider than r²SCAN's.", "r²SCAN can choose the wrong magnetic order, or give one to a crystal that really has none."], "values": {"sites": {"Pa": {"Vzz_1e21_V_per_m2": null}, "Ge": {"Vzz_1e21_V_per_m2": 0.36, "asymmetry": 0.0, "isotope": "73Ge", "quadrupole_coupling_size_MHz": 1.71, "highest_NQR_line_MHz": 0.285}, "Sb": {"Vzz_1e21_V_per_m2": 0.058, "asymmetry": 0.0, "Vzz_axis": "along c", "isotope": "121Sb", "quadrupole_coupling_size_MHz": 0.757, "highest_NQR_line_MHz": 0.227}, "H": {"Vzz_1e21_V_per_m2": -0.54, "asymmetry": 0.0, "isotope": "2H", "quadrupole_coupling_size_MHz": 0.037, "highest_NQR_line_MHz": 0.028}}}, "structure": {"cell": {"a": 3.966, "c": 7.986}, "sites": [["Pa", "2d", "1/3", "2/3", 0.2293], ["Ge", "1a", 0, 0, 0], ["Sb", "1b", 0, 0, 0.5], ["H", "2d", "1/3", "2/3", 0.7609]], "relaxed_in": "r²SCAN", "starting_structure": "a calculated one from the Alexandria database"}, "ground_state": {"method": "r²SCAN", "program": "dft", "energy_above_hull_meV_per_atom": 0, "magnetic_order": "antiferromagnetic"}, "notes_on_the_results": {"notes": ["In 10²¹ V/m², Vzz comes out as +19.4 (asymmetry 0.00) at Pa. That isn't given as a value, since the f shell may be partly filled, and this calculation can't be relied on for which of its orbitals are filled.", "By Löwdin's projections, Sb's p orbital along the axis of Vzz holds 1.10 electrons, and the two across it 1.14 each on average. These counts move charge from anions to cations, so they compare only between sites with like neighbours, and to about 0.03 electron. In our tests an imbalance of under 0.2 electron followed the gradient poorly."]}, "run_times": {"this_property": ["r²SCAN single point with electric field gradients, 2 runs (12 atoms, spin-polarised): 31 s (588 k-points) and 38 s (972 k-points) on 16 vCPUs (Intel Xeon).", "r²SCAN single point (12 atoms, 588 k-points, spin-polarised): 40 s on 16 vCPUs (Intel Xeon).", "Together these used 29 vCPU-minutes."]}}